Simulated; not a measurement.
{"formula": "BaAu2GeSe2S2", "space_group": "C2", "property": "Seebeck coefficient against doping and temperature", "of": {"carriers": "electrons"}, "method": {"name": "Boltzmann equation at a constant relaxation time, on r²SCAN's bands with spin–orbit coupling and without rVV10", "program": "The DFT code and BoltzTraP2 26.3.1", "known_error": "In our tests on 18 doped crystals with gaps under 1 eV in r²SCAN, it missed 76 measured coefficients by 24 μV/K in the median, and nine in ten by under 100."}, "notes": ["BoltzTraP2 interpolated the bands from 231 k-points that symmetry leaves distinct, and misses further points near the edges by about 1 meV.", "Each mass is that of one parabolic band with as many electrons and the same conductivity or Seebeck coefficient. Those are of the electrons alone, and count the undoped crystal's own among them.", "The values without an axis are for grains of all orientations side by side. In so low a symmetry the axes are the conductivity's principal ones, which are found anew at each doping and temperature.", "While one sign of carrier conducts, the coefficient depends on how the relaxation time changes with energy, and not on its length. The second set of values has scattering in proportion to the density of states, which in doped crystals missed measurements by more, nearly always falling short, and sometimes had the wrong sign.", "Doping only moves the Fermi level in the static crystal's bands, which is crude at 10²¹ per cm³. Phonon drag and polarons are left out, and whether the crystal can be so doped or so heated isn't calculated."], "caution": "Some of these results are doubtful; see the notes after them.", "values": {"net_doping_per_cm3": [1e+18, 1e+19, 1e+20, 1e+21], "seebeck_coefficient_microvolt_per_K": {"300 K": [-443, -249, -89, -37], "600 K": [-534, -337, -156, -62], "900 K": [-552, -397, -210, -82]}, "seebeck_coefficient_with_scattering_by_density_of_states_microvolt_per_K": {"300 K": [-392, -202, -56, 39], "600 K": [-478, -283, -105, 34], "900 K": [-483, -331, -142, 16]}, "seebeck_coefficient_by_axis_microvolt_per_K": {"best conducting": {"300 K": [-444, -250, -90, -44], "600 K": [-536, -339, -159, -71], "900 K": [-582, -402, -216, -90]}, "second": {"300 K": [-440, -247, -88, -29], "600 K": [-531, -335, -154, -53], "900 K": [-548, -392, -205, -72]}, "third": {"300 K": [-444, -250, -90, -35], "600 K": [-534, -338, -156, -60], "900 K": [-519, -396, -209, -80]}}, "conductivity_over_relaxation_time_1e18_per_ohm_m_s": {"300 K": [0.064, 0.64, 6.1, 39], "600 K": [0.061, 0.6, 5.8, 36], "900 K": [0.057, 0.54, 5.1, 32]}, "conductivity_over_relaxation_time_by_axis_1e18_per_ohm_m_s": {"best conducting": {"300 K": [0.072, 0.72, 6.9, 48], "600 K": [0.069, 0.68, 6.6, 45], "900 K": [0.064, 0.62, 5.9, 40]}, "second": {"300 K": [0.066, 0.66, 6.2, 37], "600 K": [0.061, 0.61, 5.8, 34], "900 K": [0.057, 0.53, 5.0, 30]}, "third": {"300 K": [0.055, 0.55, 5.3, 33], "600 K": [0.052, 0.52, 4.9, 31], "900 K": [0.05, 0.46, 4.3, 27]}}, "undoped_seebeck_coefficient_microvolt_per_K": {"600 K": -105, "900 K": -66}, "undoped_seebeck_coefficient_with_scattering_by_density_of_states_microvolt_per_K": {"600 K": -38, "900 K": 3}, "undoped_seebeck_coefficient_by_axis_microvolt_per_K": {"best conducting": {"600 K": 205, "900 K": 157}, "second": {"600 K": -97, "900 K": -60}, "third": {"600 K": -594, "900 K": -410}}, "undoped_conductivity_over_relaxation_time_1e18_per_ohm_m_s": {"600 K": 0.00051, "900 K": 0.019}, "undoped_conductivity_over_relaxation_time_by_axis_1e18_per_ohm_m_s": {"best conducting": {"600 K": 0.00061, "900 K": 0.022}, "second": {"600 K": 0.00052, "900 K": 0.019}, "third": {"600 K": 0.0004, "900 K": 0.015}}, "undoped_carriers_of_each_sign_per_cm3": {"600 K": 4600000000000000.0, "900 K": 1.9e+17}, "fermi_level_above_the_conduction_band_bottom_eV": {"300 K": [-0.07, 0.0, 0.11, 0.4], "600 K": [-0.19, -0.07, 0.09, 0.37], "900 K": [-0.34, -0.16, 0.04, 0.34]}, "conductivity_mass_in_electron_masses": {"300 K": [0.44, 0.44, 0.46, 0.71], "600 K": [0.47, 0.47, 0.49, 0.77], "900 K": [0.52, 0.53, 0.56, 0.88]}, "seebeck_mass_in_electron_masses": {"300 K": [0.67, 0.67, 0.68, 1.2], "600 K": [0.68, 0.69, 0.7, 1.1], "900 K": [0.73, 0.73, 0.75, 0.95]}, "highest_power_factor_over_relaxation_time_1e10_W_per_m_K2_s": {"300 K": 5.3, "600 K": 14, "900 K": 26}, "doping_at_that_power_factor_per_cm3": {"300 K": 1e+21, "600 K": 1e+20, "900 K": 3e+20}, "seebeck_coefficient_at_that_power_factor_microvolt_per_K": {"300 K": -37, "600 K": -134, "900 K": -137}, "with_a_coefficient_of_at_least_100_microvolt_per_K": {"highest_power_factor_over_relaxation_time_1e10_W_per_m_K2_s": {"300 K": 5.3}, "doping_at_that_power_factor_per_cm3": {"300 K": 5e+19}, "seebeck_coefficient_at_that_power_factor_microvolt_per_K": {"300 K": -134}}, "gap_of_these_bands_eV": 0.93}, "structure": {"cell": {"a": 10.296, "b": 7.807, "c": 6.536, "beta": 127.5}, "sites": [["Ba", "2a", 0, 0, 0], ["Au", "4c", 0.1781, 0.4825, 0.16], ["Ge", "2b", 0, 0.487, 0.5], ["Se", "4c", 0.1684, 0.6654, 0.4557], ["S", "4c", 0.1619, 0.3191, 0.8477]], "relaxed_in": "r²SCAN+rVV10", "starting_structure": "a calculated one from the Open Quantum Materials Database"}, "ground_state": {"method": "r²SCAN+rVV10", "program": "dft", "energy_above_hull_meV_per_atom": 29, "magnetic_order": "none"}, "notes_on_the_results": {"notes": ["The undoped crystal's own electrons and holes change the coefficient by 10 μV/K or more up to 10¹⁸ per cm³ at 900 K, and the second set's often at heavier doping and lower temperature too. Those values hang on the gap, and on giving electrons and holes the same relaxation time. r²SCAN usually makes a gap too narrow. HSE06 gives these bands a gap of 1.38 eV.", "The bands have a gap of 0.93 eV, against a gap of 0.97 eV without spin–orbit coupling.", "Within 0.3 eV of their bottom, the conduction bands have minima at the zone-boundary point k = (1, 0, 0) (one valley) and at Γ (one valley, 0.01 eV higher). Here k is in the reciprocal axes of the conventional cell. Valleys with a barrier of under 15 meV between them count as one.", "The undoped values hang on the gap, and the coefficient above all on the assumption that electrons and holes have the same relaxation time. At 900 K the two sets disagree even in its sign, so the bands alone don't settle it. At 600 K they hold only for a perfect crystal, since a real one's defects can outnumber so few carriers. At 300 K the gap is too wide for the sums to give them.", "The highest power factor is sought among the dopings of 10¹⁷ to 10²¹ per cm³ that give the coefficient the carriers' own sign, and leave the Fermi level within 0.5 eV of the gap. At 300 K it is still rising at one of those limits. At 300 K its coefficient is under 100 μV/K in size, so the carriers' own conduction of heat would leave a poor thermoelectric.", "The remaining notes are on the crystal's structure and ground state.", "At its size, the gap in r²SCAN+rVV10 is typically 20 to 40% too narrow, by our tests, and can be under half the real one."]}, "run_times": {"this_property": ["r²SCAN single point, 2 runs (8 atoms): 11 s (48 k-points) and 27 s (192 k-points) on 4 vCPUs (AMD EPYC).", "r²SCAN single point with band energies (8 atoms, 108 k-points, bands at 185 k-points): 16 s on 16 vCPUs (AMD EPYC).", "r²SCAN single point with band energies (8 atoms, 108 k-points, bands at 10 k-points): 21 s on 4 vCPUs (AMD EPYC).", "r²SCAN+SOC single point with band energies, 3 runs (8 atoms, 105 k-points): from 33 s (bands at 57 k-points) to 41 s (bands at 107 k-points) on 16 vCPUs (AMD EPYC), summing to 1.8 min.", "BoltzTraP2, band interpolation and Boltzmann transport (8 atoms, 8 bands, 231 irreducible k-points): 5 s on 4 vCPUs (Intel Xeon).", "BoltzTraP2, band interpolation and search for valleys (8 atoms, 8 bands, 231 irreducible k-points): 3 s on 4 vCPUs (Intel Xeon).", "Together these used 38 vCPU-minutes."]}}